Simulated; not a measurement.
{"formula": "Ag3AuZn3", "space_group": "Cmmm", "property": "Bader charges", "method": {"name": "r²SCAN, with Bader's analysis of the density", "program": "our DFT code", "known_error": "In our tests on over 100 crystals, our DFT code's and VASP's mean charges of an element differed by 0.01 e in the median, and by about 0.3 e at most, in perchlorates, where our DFT code's match a calculation with all the electrons."}, "notes": ["Sites are numbered by element in the order of the structure's list, and are given only where an element's atoms differ by 0.05 e or more.", "A Bader charge is not an oxidation state: in a salt it's usually smaller, and in an alloy it also counts how the atoms share the space.", "Our own script averages the atoms' charges, and gives any maximum of the density on a bond between two like atoms of a non-metal or metalloid to those atoms.", "Electrons between the atoms, as in an electride, count as an atom's unless the density has a maximum there.", "The values leave out spin–orbit coupling."], "structure": {"cell": {"a": 9.257, "b": 9.41, "c": 5.398}, "sites": [["Ag", "4g", 0.2459, 0, 0], ["Ag", "4h", 0.3397, 0, 0.5], ["Ag", "4i", 0, 0.3357, 0], ["Au", "4j", 0, 0.2372, 0.5], ["Zn", "4k", 0, 0, 0.2481], ["Zn", "8m", 0.25, 0.25, 0.2498]], "relaxed_in": "r²SCAN", "starting_structure": "a calculated one from the Alexandria database"}, "values": {"mean_charges_e": {"Ag": -0.09, "Au": -0.77, "Zn": 0.35}, "charges_of_unlike_sites_e": {"Ag1": -0.32, "Ag2": 0.02, "Ag3": 0.02, "Zn1": 0.39, "Zn2": 0.33}, "mean_basin_volumes_Å3": {"Ag": 18.4, "Au": 21.5, "Zn": 13.6}}, "ground_state": {"method": "r²SCAN", "program": "our DFT code", "energy_above_hull_meV_per_atom": 72, "magnetic_order": "none"}, "run_times": {"this_property": ["Our DFT code, r²SCAN single point with Bader charges (14 atoms, 384 k-points): 36 s on 16 vCPUs (Intel Xeon)."]}}